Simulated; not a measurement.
{"formula": "SrMg4Ge2", "space_group": "P4_2/mnm", "property": "surface energy and work function", "of": {"face": "(1 1 0)", "terminations": ["half a plane of Mg, with Mg2Ge at 1.08 Å beneath it as cut", "half a plane of Mg, with Sr2Ge2 at 1.51 Å beneath it as cut"]}, "method": {"name": "r²SCAN on a slab", "program": "dft", "known_error": "In our r²SCAN tests, work functions were 0.2 eV too low on average and up to 0.7 (37 faces of 16 crystals), and five elements' mean surface energies within 21% of measurement; compounds' are untested."}, "notes": ["The surface stress is rough: in our test on one face of a metal, it went from 0.8 to 1.9 N/m with the mesh and the thickness.", "The cut leaves half of one plane on each side, and a face that ends in a whole plane can have very different values.", "The cut breaks 17.0 Sr–Mg (3.70 to 3.81 Å), 11.3 Mg–Mg (3.02 to 3.19 Å), 9.5 Mg–Ge (2.80 Å) and 5.7 Sr–Ge (3.39 to 3.48 Å) bonds per nm², for the two new faces together.", "The slab's two sides differ, so its energy and stress are their means, and any pair of numbers is in the order of the terminations.", "The slab is bare and stoichiometric. A learned potential (PET-OMat) chose its cut and starting positions, from which r²SCAN relaxed it, with its middle held. A reconstruction may have been missed, and no other thickness was tried."], "values": {"mean_surface_energy_J_per_m2": 0.84, "work_function_eV": [3.39, 3.28], "mean_tensile_surface_stress_averaged_over_directions_N_per_m": 0.4, "outer_atoms_move_out_from_slab_middle_A": [{"Mg": -0.06}, {"Mg": -0.16}]}, "structure": {"cell": {"a": 8.601, "c": 4.348}, "sites": [["Sr", "2a", 0, 0, 0], ["Mg", "8i", 0.1635, 0.588, 0], ["Ge", "4f", 0.2862, 0.2862, 0]], "relaxed_in": "r²SCAN", "starting_structure": "a calculated one from the Alexandria database", "slab": {"atoms": 56, "thickness_A": 12.2, "surface_cell": {"a": 8.7, "b": 12.16, "gamma": 90.0}}}, "ground_state": {"method": "r²SCAN", "program": "dft", "energy_above_hull_meV_per_atom": 34, "magnetic_order": "none"}, "notes_on_the_results": {"notes": ["Another cut of this face gives 0.84 J/m², as the mean of its two sides."]}, "run_times": {"this_property": ["The learned potential PET-OMat, first guess at the structure, which DFT may not use (14 atoms): 14 s on 4 vCPUs (Intel Xeon).", "The learned potential PET-OMat, screening and relaxations of candidate slabs, 5 runs: from 48 s (at most 112 atoms, 1 face) to 3.7 min (at most 112 atoms, 11 faces) on 16 vCPUs, summing to 8.6 min.", "r²SCAN relaxation in a fixed cell, 5 runs (cell with vacuum): from 43 s (28 atoms, 27 k-points, 4 steps) to 2.9 min (56 atoms, 27 k-points, 6 steps) on 16 vCPUs, summing to 7.3 min.", "r²SCAN single point, 10 runs: from 33 s (14 atoms, 728 k-points) to 3.9 min (56 atoms, 30 k-points, cell with vacuum) on 16 vCPUs, summing to 14 min.", "Together these used 8.1 vCPU-hours.", "These runs were for 5 cuts of its faces together."]}}